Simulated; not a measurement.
{"formula": "Ge2SeS", "space_group": "P2_1/m", "property": "self-trapping of a carrier as a small polaron", "of": {"carrier": "electron"}, "method": {"name": "r²SCAN+rVV10 supercell at one k-point, searched from several distortions in PBEsol, with the carrier's self-interaction avoided by taking its energy from an orbital of the distorted, neutral cell and its forces from a run with a twentieth of it", "program": "VASP 6.6.1, with our DFT code for the permittivities", "known_error": "In 34 cases in oxides and halides, of which only three were free holes, it agreed with measurement on whether a carrier traps itself."}, "notes": ["A starting distortion around a single atom was calculated for Ge, and for no other element.", "The remaining notes are on the crystal's structure and ground state.", "The gap in r²SCAN+rVV10 is typically 20 to 30% too narrow, by our tests."], "values": {"trapping_energy_eV": 0.0}, "structure": {"cell": {"a": 4.499, "b": 3.708, "c": 10.725, "beta": 90.54}, "sites": [["Ge", "2e", 0.1103, 0.25, 0.3669], ["Ge", "2e", 0.3631, 0.25, 0.8847], ["Se", "2e", 0.5082, 0.25, 0.6536], ["S", "2e", 0.9856, 0.25, 0.1462]], "relaxed_in": "r²SCAN+rVV10", "starting_structure": "an ordered model of a disordered alloy, made by putting other elements into a structure from the Materials Project or the Crystallography Open Database and relaxing it with the learned potential PET-OMat"}, "ground_state": {"method": "r²SCAN+rVV10", "program": "our DFT code", "energy_above_hull_meV_per_atom": 30, "magnetic_order": "none"}, "repeats": [{"of": "the study of self-trapping", "report": ["Self-trapping wasn't repeated, since no localised state was found."]}], "notes_on_the_results": {"notes": ["The supercell has 48 atoms, and its images lie 9.7 Å apart. In that cell, at one mean-value k-point, away from Γ, VASP relaxed four starting distortions with PBEsol, in which none bound the electron, and then the likeliest of them with r²SCAN+rVV10. In r²SCAN+rVV10, at that k-point, the undistorted cell's lowest empty orbital is 62% on Ge, 20% on S and 18% on Se, counting only what lies within spheres about the atoms, which would miss much of it if it is s-like.", "No self-trapped electron was found. From the likeliest starting structure it spread too far to count as localised in both functionals, even when the forces that it exerts on the atoms were artificially increased. So the trapping energy is given as 0. A large polaron, wider than the cell, isn't ruled out."]}, "run_times": {"this_property": ["Our DFT code, r²SCAN single point, 2 runs (8 atoms): 7 s (60 k-points) and 12 s (200 k-points) on 4 vCPUs (AMD EPYC).", "Our DFT code, r²SCAN single point with band energies, 2 runs (8 atoms, 60 k-points): 6 s (bands at 24 k-points) and 16 s (bands at 110 k-points) on 4 vCPUs (AMD EPYC).", "Our DFT code, r²SCAN DFPT Γ-point phonons, permittivity and Born charges with their ground state (8 atoms, 120 k-points, 360-point k-mesh for the density and further k-points of its own for the field's response): 2.0 min on 16 vCPUs (AMD EPYC)."]}}